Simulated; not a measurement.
{"material": "amorphous Al₅₆Zr₃₉Ti₅ oxide", "nominal_atomic_percent": {"Al": 20.59, "O": 63.24, "Ti": 1.84, "Zr": 14.34}, "how_its_cells_were_made": "The learned potential PET-MAD-S 1.6 cooled 6 melts of about 99 atoms (starting temperature 3500 to 4100 K) at 78 to 91 K/ps, with its pressure corrected to DFT's, to 45% of their starting temperature, and then to 300 K in a few ps. VASP, in r²SCAN+rVV10 without spin, then relaxed each glass's atoms and volume at 0 K. Springs kept the hot anions from pairing. So fast a quench leaves more disorder than a real glass has, and the composition may really crystallise or unmix.", "cell": "Number 5 of 6. One cell's values scatter about the glass's.", "atoms_in_the_cell": {"Al": 20, "O": 62, "Ti": 2, "Zr": 14}, "structure": {"method": "A learned potential's quench, last relaxed in r²SCAN+rVV10 by our DFT code.", "cubic_cell_side_angstrom": 10.368, "positions_angstrom": {"Al": [[9.97, 1.34, 10.12], [10.03, 1.85, 7.02], [9.09, 4.55, 7.14], [8.33, 8.9, 0.57], [5.19, 6.59, 3.2], [4.79, 7.14, 5.95], [1.4, 3.5, 9.05], [2.04, 0.68, 1.01], [3.63, 2.82, 7.04], [9.73, 8.55, 2.83], [7.63, 3.53, 9.16], [1.51, 7.8, 1.33], [0.71, 7.3, 4.8], [0.95, 3.87, 4.94], [3.03, 5.3, 5.59], [5.51, 5.45, 0.53], [6.48, 3.31, 6.11], [7.84, 0.42, 6.1], [6.68, 8.97, 3.39], [2.85, 2.18, 3.6]], "O": [[3.41, 6.91, 2.71], [8.92, 4.85, 8.92], [9.38, 7.17, 4.0], [1.04, 3.58, 0.38], [9.09, 10.08, 9.83], [0.27, 1.23, 1.43], [8.28, 2.09, 9.95], [9.35, 1.2, 5.36], [3.76, 0.5, 10.36], [9.86, 3.88, 3.75], [5.33, 8.34, 2.32], [6.81, 7.11, 4.06], [8.76, 0.67, 7.62], [6.01, 5.42, 2.2], [8.74, 5.41, 1.68], [1.31, 5.72, 5.21], [8.07, 9.02, 2.3], [5.5, 2.45, 1.54], [2.96, 2.6, 8.72], [3.45, 6.5, 6.92], [4.5, 5.88, 4.75], [10.09, 8.24, 1.1], [2.13, 8.41, 5.14], [5.34, 7.03, 10.11], [0.1, 2.37, 8.69], [7.48, 9.41, 5.03], [2.99, 0.17, 4.12], [7.99, 7.37, 10.1], [5.84, 0.22, 3.44], [10.3, 3.52, 6.43], [6.26, 7.16, 6.85], [6.22, 4.23, 9.87], [0.97, 0.58, 7.07], [1.55, 5.13, 8.53], [5.93, 1.82, 8.97], [2.5, 3.7, 6.08], [1.28, 0.25, 9.75], [6.55, 1.57, 5.64], [4.63, 8.61, 4.95], [1.09, 6.08, 1.08], [4.41, 8.95, 8.71], [6.94, 3.9, 4.47], [8.4, 8.24, 7.73], [0.28, 7.41, 8.99], [3.88, 4.59, 0.49], [4.42, 2.23, 4.39], [1.27, 1.95, 4.46], [10.29, 10.07, 3.56], [6.56, 10.02, 7.53], [2.79, 2.1, 1.82], [1.16, 7.86, 3.1], [6.63, 9.59, 10.24], [8.02, 1.79, 2.62], [7.75, 3.39, 7.35], [2.75, 7.73, 0.02], [2.56, 9.41, 1.75], [10.18, 8.52, 5.99], [8.62, 5.65, 5.89], [2.35, 4.0, 3.57], [5.04, 3.76, 6.9], [3.73, 1.03, 6.81], [1.93, 8.81, 7.78]], "Ti": [[7.27, 0.6, 9.02], [3.05, 8.55, 3.52]], "Zr": [[4.62, 2.64, 10.24], [9.8, 1.79, 3.25], [6.48, 8.08, 8.64], [8.14, 7.61, 5.82], [1.1, 10.27, 5.17], [9.6, 6.13, 0.03], [10.22, 9.19, 8.12], [8.2, 5.31, 3.54], [4.85, 0.3, 5.23], [2.3, 6.94, 8.57], [2.92, 0.07, 8.45], [6.24, 2.26, 3.28], [4.43, 8.85, 0.5], [2.21, 4.5, 1.62]]}}, "density": {"method": "The volume that VASP's r²SCAN+rVV10 gave after the learned potential's quench.", "known_error": "It was 4% from the measured density (root mean square) in 45 oxide glasses and dense films.", "g_per_cm3": 4.33}, "thermal_conductivity": {"method": "Calculated by the harmonic theory of Allen and Feldman, in r²SCAN+rVV10 without spin, by our plane-wave PAW DFT code. That relaxed the cell's atoms again at its volume, to 0.003 eV/Å, and found its force constants by perturbation theory, at 500 eV and Γ. They were interpolated to 4×4×4 wavevectors, with the long-ranged forces of the Born charges. A mode's diffusivity sums its couplings to the others by the heat flux, and we gave that sum's delta function a Gaussian's standard deviation of 1.4 meV, which is four spacings of the lower half of the modes. The modes have Bose–Einstein statistics, and the structure is frozen at every temperature. Anharmonicity, the long free paths of sound waves, any electrons' heat and a film's interfaces are left out.", "known_error": "It usually reads low, and it failed its check on films. For about 55 bulk oxide glasses at room temperature, it gave a median 0.8 of the measured value, and 0.65 to 1.1 for eight in ten. About a quarter of those were measured as diffusivities, which we multiplied by our own heat capacities. For 19 oxide and nitride films the median was 0.8 too, but that range was 0.5 to 1.6, and it predicted the changes between one laboratory's films no better than assuming none. In–Zn and In–Ga–Zn oxides read 0.45 to 0.75, and no oxide of Hf or Zr could be checked. Other temperatures are nearly unchecked, and the cold values can be much lower still, as Si₃N₄'s was at 100 K.", "at_300_k_w_per_m_k": 1.15, "along_x_y_and_z_at_300_k_w_per_m_k": [1.23, 1.06, 1.17], "by_temperature_w_per_m_k": {"100 K": 0.485, "150 K": 0.731, "200 K": 0.917, "250 K": 1.05, "300 K": 1.15, "400 K": 1.28, "500 K": 1.35, "600 K": 1.4}}, "dielectric_response": {"method": "Perturbation theory in r²SCAN+rVV10 by our DFT code, on a shifted 2×2×2 mesh, with the ions' part from the harmonic modes at Γ. One soft mode can dominate that part in a cell.", "known_error": "These weren't themselves checked against measurements. In 356 oxide cells both constants were a median 2% above those of a method in VASP, whose static constant erred by about 25% against measured oxides. That one was 1.6 to 1.8 times too high for five of nine films with much La or Zr, and only 0.4 to 0.6 of the four highest measured constants, those of Nb₂O₅, SrTa₂O₆, LaLuO₃ and a bismuth borate.", "electronic_dielectric_constant": 3.82, "static_dielectric_constant": 18.3, "mean_born_charges_e": {"Al": 2.97, "O": -2.2, "Ti": 4.26, "Zr": 4.89}}, "run_times": ["r²SCAN+rVV10 relaxation, perturbation theory with a field and Allen–Feldman sums in our DFT code (98 atoms): 372 s on 16 vCPUs (AMD EPYC)."]}